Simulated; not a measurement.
{"series": "Knocking H, kicked with any ligands of its own, off bare Si(100), with buckled dimers (p(2×2)), along the normal, after a modification (added H)", "what_changes": "the coverage, and with it the site", "about": "These values are gathered from the members' own records, and the series may have further members that aren't given here. A pair of members is compared in the methods that have both. The methods disagree on it if two put it in opposite orders, each by more than any stated margin, and it's otherwise too close to tell if one is within that margin. Signs are counted likewise. A percentage is null where the mean size is within the margin. Agreement between methods doesn't show that they're right.", "quantities": [{"quantity": "the least kick that takes it off, in eV", "methods_and_checks": ["Molecular dynamics in r²SCAN in VASP, on few k-points, with each threshold found to within 3%. Where surfaces are compared, each has one site, chosen for its few bonds to the host, and beside a foreign atom if any is. It needn't be the easiest site. A group's atoms all get the same velocity, and the threshold for a recoil of just one of them could be quite different. A sample was searched again in other functionals. Three thresholds in r²SCAN were checked against electron-beam damage. A threshold's largest part is the energy to free an atom, which was checked by 24 elements' cohesive energies, without zero-point or spin–orbit terms. In r²SCAN those are a mean of 0.36 eV (6%) off, and the differences between elements 0.51 eV (25%), of which 94% have the right sign. The three thresholds meet the marks that were set beforehand, but those differences miss theirs, of 20%, so a comparison between elemental solids is rough."], "members": [{"member": "2 in the cell, or 1.7 per nm²: H from atom 72, with 1 bond to Si", "r²SCAN": 3.59, "PBEsol": 3.59, "RPBE": 3.4}, {"member": "4 in the cell, or 3.4 per nm²: H from atom 72, with 1 bond to Si", "r²SCAN": 3.6}, {"member": "6 in the cell, or 5.1 per nm²: H from atom 73, with 1 bond to Si", "r²SCAN": 3.61}, {"member": "8 in the cell, or 6.8 per nm²: H from atom 72, with 1 bond to Si", "r²SCAN": 3.61}, {"member": "10 in the cell, or 8.5 per nm²: H from atom 76, with 1 bond to Si", "r²SCAN": 3.61}, {"member": "12 in the cell, or 10.2 per nm²: H from atom 74, with 1 bond to Si", "r²SCAN": 3.6}, {"member": "16 in the cell, or 13.5 per nm²: H from atom 80, with 1 bond to Si", "r²SCAN": 4.18}]}, {"quantity": "the frozen removal energy, in eV", "methods_and_checks": ["In VASP, on few k-points. The energy to take the kicked atoms far away with every atom frozen, theirs and the slab's, as single points on the r²SCAN structure. The slab and the free atoms are each neutral, and each the lowest that a few starting spins led to. The other methods start from r²SCAN's electronic states, and only rVV10 has long-range dispersion. Nothing relaxes, so it's more than a desorption energy. It can't be measured."], "members": [{"member": "2 in the cell, or 1.7 per nm²: H from atom 72, with 1 bond to Si", "r²SCAN": 3.49, "r²SCAN+rVV10": 3.5, "PBEsol": 3.47, "RPBE": 3.33, "HSE06": 3.48}, {"member": "4 in the cell, or 3.4 per nm²: H from atom 72, with 1 bond to Si", "r²SCAN": 3.5, "r²SCAN+rVV10": 3.51, "PBEsol": 3.49, "RPBE": 3.34, "HSE06": 3.49}, {"member": "6 in the cell, or 5.1 per nm²: H from atom 73, with 1 bond to Si", "r²SCAN": 3.51, "r²SCAN+rVV10": 3.52, "PBEsol": 3.51, "RPBE": 3.35, "HSE06": 3.49}, {"member": "8 in the cell, or 6.8 per nm²: H from atom 72, with 1 bond to Si", "r²SCAN": 3.51, "r²SCAN+rVV10": 3.52, "PBEsol": 3.51, "RPBE": 3.35, "HSE06": 3.49}, {"member": "10 in the cell, or 8.5 per nm²: H from atom 76, with 1 bond to Si", "r²SCAN": 3.5, "r²SCAN+rVV10": 3.52, "PBEsol": 3.51, "RPBE": 3.35, "HSE06": 3.49}, {"member": "12 in the cell, or 10.2 per nm²: H from atom 74, with 1 bond to Si", "r²SCAN": 3.5, "r²SCAN+rVV10": 3.51, "PBEsol": 3.5, "RPBE": 3.34, "HSE06": 3.48}, {"member": "16 in the cell, or 13.5 per nm²: H from atom 80, with 1 bond to Si", "r²SCAN": 3.83, "r²SCAN+rVV10": 3.83, "PBEsol": 3.85, "RPBE": 3.69, "HSE06": 3.81}], "agreement": {"margin": 0.1, "all methods": {"on_each_member's_sign": {"agree": 7, "disagree": 0}, "on_each_pair's_order": {"agree": 6, "disagree": 0, "too_close_to_tell": 15}}, "r²SCAN+rVV10 against r²SCAN": {"on_each_member's_sign": {"agree": 7, "disagree": 0}, "on_each_pair's_order": {"agree": 6, "disagree": 0, "too_close_to_tell": 15}, "mean_difference": 0.01, "mean_absolute_difference_as_percent_of_the_mean_size": 0.3, "mean_absolute_difference_in_changes_between_members_as_percent_of_their_mean_size": null}, "PBEsol against r²SCAN": {"on_each_member's_sign": {"agree": 7, "disagree": 0}, "on_each_pair's_order": {"agree": 6, "disagree": 0, "too_close_to_tell": 15}, "mean_difference": 0.0, "mean_absolute_difference_as_percent_of_the_mean_size": 0.2, "mean_absolute_difference_in_changes_between_members_as_percent_of_their_mean_size": null}, "RPBE against r²SCAN": {"on_each_member's_sign": {"agree": 7, "disagree": 0}, "on_each_pair's_order": {"agree": 6, "disagree": 0, "too_close_to_tell": 15}, "mean_difference": -0.156, "mean_absolute_difference_as_percent_of_the_mean_size": 4.4, "mean_absolute_difference_in_changes_between_members_as_percent_of_their_mean_size": null}, "HSE06 against r²SCAN": {"on_each_member's_sign": {"agree": 7, "disagree": 0}, "on_each_pair's_order": {"agree": 6, "disagree": 0, "too_close_to_tell": 15}, "mean_difference": -0.0157, "mean_absolute_difference_as_percent_of_the_mean_size": 0.4, "mean_absolute_difference_in_changes_between_members_as_percent_of_their_mean_size": null}}}]}